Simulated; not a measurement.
{"formula": "Ag2HgGeSeS3", "space_group": "Cm", "property": "surface energy and band edges", "of": {"face": "(1 1 -1)", "terminations": ["half a plane of Hg, with S at 0.70 Å beneath it as cut", "half a plane of Hg, with S at 0.90 Å beneath it as cut"]}, "method": {"name": "r²SCAN on a slab", "program": "dft"}, "notes": ["The cut leaves half of one plane on each side, and a face that ends in a whole plane can have very different values.", "The cut breaks 5.4 Ag–S (2.51 to 2.54 Å), 4.0 Hg–S (2.62 Å) and 1.3 Hg–Se (2.64 Å) bonds per nm², for the two new faces together.", "The slab's two sides differ, so its energy and stress are their means, and any pair of numbers is in the order of the terminations.", "The slab is bare and stoichiometric. A learned potential (PET-OMat) chose its cut and starting positions, from which r²SCAN relaxed it, with its middle held.", "The values leave out spin–orbit coupling.", "The remaining notes are on the crystal's structure and ground state.", "r²SCAN puts Cu's and Ag's filled d levels too high, so such a compound's gap is typically 0.6 to 1.1 eV too narrow, and can close."], "caution": "Some of these results are doubtful; see the notes after them.", "values": {"mean_surface_energy_J_per_m2": null, "ionisation_energy_eV": null, "electron_affinity_eV": null}, "structure": {"cell": {"a": 8.126, "b": 7.978, "c": 7.123, "beta": 124.17}, "sites": [["Ag", "4b", 0, 0.2253, 0], ["Hg", "2a", 0.4688, 0, 0.4895], ["Ge", "2a", 0.9711, 0, 0.4808], ["Se", "2a", 0.3238, 0, 0.7404], ["S", "2a", 0.8569, 0, 0.7018], ["S", "4b", 0.369, 0.2762, 0.2513]], "relaxed_in": "r²SCAN", "starting_structure": "a calculated one from the Open Quantum Materials Database", "slab": {"atoms": 64, "thickness_A": 20.4, "surface_cell": {"a": 7.12, "b": 10.85, "gamma": 104.5}}}, "ground_state": {"method": "r²SCAN", "program": "dft", "energy_above_hull_meV_per_atom": 14, "magnetic_order": "none"}, "notes_on_the_results": {"notes": ["More than 3.5 Å below the face, neighbouring atoms move 0.5 Å against each other as the slab relaxes, so it may no longer be a piece of this crystal. So its figures are unreliable, and none is given as a value."], "on_the_method": {"known_error": "None applies, since it gives no value."}}, "run_times": {"this_property": ["The learned potential PET-OMat, first guess at the structure, which DFT may not use (8 atoms): 9 s on 4 vCPUs (AMD EPYC).", "The learned potential PET-OMat, screening and relaxations of candidate slabs, 4 runs (at most 128 atoms): from 43 s (1 face) to 7.8 min (14 faces) on 16 vCPUs, summing to 11 min.", "r²SCAN single point, 19 runs: from 21 s (16 atoms, 84 k-points) to 4.8 min (64 atoms, 40 k-points, cell with vacuum) on 16 vCPUs (AMD EPYC), summing to 35 min.", "r²SCAN single point, 3 runs: from 21 s (8 atoms, 150 k-points) to 68 s (24 atoms, 16 k-points, cell with vacuum) on 4 vCPUs (AMD EPYC), summing to 1.9 min.", "r²SCAN relaxation in a fixed cell, 6 runs (cell with vacuum): from 60 s (24 atoms, 16 k-points, 7 steps) to 4.3 min (64 atoms, 12 k-points, 7 steps) on 16 vCPUs (AMD EPYC), summing to 15 min.", "r²SCAN single point with band energies, 3 runs (cell with vacuum): from 73 s (40 atoms, 16 k-points, bands at 20 k-points) to 3.0 min (64 atoms, 12 k-points, bands at 17 k-points) on 16 vCPUs (AMD EPYC), summing to 6.9 min.", "r²SCAN single point with band energies, 2 runs (8 atoms, bands at 1 k-point): 15 s (75 k-points) and 19 s (100 k-points) on 4 vCPUs (AMD EPYC).", "HSE06 single point with band energies (8 atoms, 75 k-points, bands at 2 k-points): 54 s on 16 vCPUs (AMD EPYC).", "HSE06 single point (48 atoms, 6 k-points, cell with vacuum): 65 min on 16 vCPUs (AMD EPYC).", "Together these used 36 vCPU-hours.", "These runs were for 5 cuts of its faces together."]}}